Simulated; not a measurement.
{"formula": "Eu3In2P4", "space_group": "Pnnm", "property": "relaxed structure and ground state", "method": {"name": "vdW-DF3-opt2", "program": "VASP 6.6.1", "in_general": "The crystal is relaxed with density functional theory in VASP, a plane-wave PAW code, using vdW-DF3-opt2, a nonlocal van der Waals functional, with spin. DFT starts from a learned potential's guess (PET-MAD or PET-OMat) where that lies near the starting structure, and from the starting structure too where the guess goes far. A few collinear magnetic orders are tried wherever a moment survives, and the relaxation keeps the starting symmetry unless such an order lowers it. All this is at 0 K, for perfectly ordered crystals, without zero-point energy, spin–orbit coupling or a Hubbard U. VASP gives the energies, forces and stresses, and our own optimiser moves the atoms and the cell, with the stress corrected for the finite cutoff."}, "caution": "Some of these results are doubtful; see the notes after them.", "structure": {"cell": {"a": 6.439, "b": 15.867, "c": 4.287}, "sites": [["Eu", "2a", 0, 0, 0], ["Eu", "4g", 0.295, 0.1969, 0], ["In", "4g", 0.1473, 0.4102, 0], ["P", "4g", 0.2191, 0.8275, 0], ["P", "4g", 0.2518, 0.5708, 0]], "relaxed_in": "vdW-DF3-opt2", "starting_structure": "a measured one from the Crystallography Open Database", "before_relaxation": {"space_group": "Pnnm", "cell": {"a": 6.699, "b": 16.097, "c": 4.271}, "sites": [["Eu", "2a", 0, 0, 0], ["Eu", "4g", 0.2901, 0.1985, 0], ["In", "4g", 0.1376, 0.4138, 0], ["P", "4g", 0.2395, 0.8324, 0], ["P", "4g", 0.2425, 0.5687, 0]]}}, "values": {"volume_Å3_per_atom": 24.33, "density_g_per_cm3": 6.14, "formation_energy_eV_per_atom": -0.914, "band_gap_eV": 0.0, "magnetic_order": "ferromagnetic", "net_spin_moment_μB_per_formula_unit": 20.89, "largest_atomic_spin_moment_μB": 6.71}, "measured": ["Measured at 90 K: a = 6.699 Å, b = 16.097 Å and c = 4.271 Å (Jiang et al., Inorganic Chemistry, 2005; COD 4309280). The relaxed volume is 4.9% smaller. In the measured cell, the relaxed fractional coordinates put every atom within 0.16 Å of its measured place."], "notes_on_the_results": {"notes": ["Relaxed Eu₃In₂P₄: space group Pnnm, 18 atoms in the primitive cell, 24.33 Å³ per atom, 6.14 g/cm³", "Neighbours: Eu1 has 6 P (4 at 2.90 and 2 at 3.08 Å), 4 In at 3.43 Å and 2 Eu at 3.66 Å [EuP₆ octahedron, angles 85 to 95°]. Eu2 has 6 P at 2.95 to 3.33 Å, 3 In (1 at 3.51 and 2 at 3.55 Å) and 1 Eu at 3.66 Å [EuP₆ octahedron, uneven bonds, angles 80 to 97°]. In has 4 P (1 at 2.59, 1 at 2.64 and 2 at 2.66 Å), 1 In at 3.42 Å and 5 Eu (2 at 3.43, 1 at 3.51 and 2 at 3.55 Å) [InP₄ tetrahedron, angles 98 to 113°]. P1 has 2 In at 2.66 Å (108° apart) and 5 Eu at 2.98 to 3.33 Å. P2 has 2 In at 2.59 and 2.64 Å (82° apart) and 4 Eu (2 at 2.90 and 2 at 2.95 Å).", "Formation energy: −0.914 eV per atom, from bcc Eu (space group Im-3m, antiferromagnetic in vdW-DF3-opt2), tetragonal In (space group I4/mmm) and black P (space group Cmce; measured enthalpies usually start from red P or else from white P, which lies higher).", "Magnetism: ferromagnetic, with a net moment of 20.89 μB per formula unit (μ₀M = 1.112 T). The moments within atomic spheres, whose radii are about 0.4 of each atom's shortest bond and so grow with it, are Eu1 6.64, Eu2 6.71, P2 −0.04 μB.", "This is the lowest state found from 11 collinear starts. On the structure relaxed from parallel spins, rougher runs with fewer k-points give the states these energies in meV per Eu, by the share of pairs that are opposed: parallel, 0; none of Eu1–Eu2 at 3.66 Å and all of Eu2–Eu2 at 4.22 Å, +12.5; half of Eu1–Eu2 at 3.66 Å and all of Eu2–Eu2 at 4.22 Å, +16.2; all of Eu1–Eu2 at 3.66 Å and none of Eu2–Eu2 at 4.22 Å, +18.6. With each relaxed and with the full k-points, the best other state lies 11.1 meV per Eu higher. The list leaves out further states, from +17.8 up.", "Band gap (vdW-DF3-opt2): none, as the valence and conduction bands overlap, by at least 0.38 eV. The density of states at the Fermi level, averaged over about 0.1 eV, is 0.26 per eV per atom. Its spin polarisation is 63%, in favour of the majority spin. It isn't a half-metal: the minority spin has a gap of 0.77 eV, but the Fermi level lies 0.26 eV above it. But vdW-DF3-opt2 puts europium's filled 4f states too high, which often closes a gap, and makes what is said of the two spins unreliable. The electrons here nearly fill whole bands, so the real crystal may well be a semiconductor."], "on_the_method": {"caveats": ["The density of states at the Fermi level, averaged over about 0.1 eV, is 0.26 per eV per atom. Its spin polarisation is 63%, in favour of the majority spin. It isn't a half-metal: the minority spin has a gap of 0.77 eV, but the Fermi level lies 0.26 eV above it. But vdW-DF3-opt2 puts europium's filled 4f states too high, which often closes a gap, and makes what is said of the two spins unreliable."]}}, "run_times": {"this_calculation": ["VASP, vdW-DF3-opt2 single point, 14 runs (spin-polarised): from 3.9 min (18 atoms, 12 k-points, light settings) to 5.4 h (72 atoms, 16 k-points, light settings) on 32 vCPUs, summing to 10 h.", "The learned potential PET-OMat, finite-difference Hessian to precondition DFT's relaxation, 2 runs (18 atoms): 12 to 13 s each on 4 vCPUs (Intel Xeon).", "VASP, vdW-DF3-opt2 relaxation, 2 runs (18 atoms, spin-polarised): 49 min (112 k-points, 5 steps) and 63 min (48 k-points, 6 steps) on 32 vCPUs.", "VASP, vdW-DF3-opt2 single point with band energies (18 atoms, 112 k-points, bands at 90 k-points, spin-polarised): 58 min on 32 vCPUs (Intel Xeon).", "Together these used 411 vCPU-hours."]}}